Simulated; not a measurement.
{"material": "amorphous SiO₂/largely crystalline HfO₂ with an oxide layer of 75% Sr and 25% Ba", "family": "dipole layers between amorphous silica and largely crystalline hafnia", "design": {"dopant": "Ba", "codopant": "Sr", "share": 75}, "added_cations_1e14_per_cm2": {"Ba": 1.81, "Sr": 5.44}, "method": "Learned potentials made this structure. NEP89 quenched the two films, and PET-MAD relaxed them, and then, with every mass set to 25 u, melted the middle of the stack at 5000 K, held it at 3200 K for 4.5 ps, cooled it to 1400 K in 9 ps and then to 100 K, and relaxed it. r²SCAN at 500 eV (PAW, Γ point, dipole correction) then relaxed it for up to 12 steps, towards 0.12 eV/Å. Atoms tagged 0 stayed where the potentials put them, and those tagged 2 moved as one body. The undoped stacks' and crystalline oxides' values were calculated beforehand in the DFT code, with the same PAW files. A threshold shift is the vacuum step of a blank, which is the same stack with a layer of HfO₂, less this stack's.", "check_against_measurements": "This method missed its check: for six elements, differences between mean shifts were 0.32 V off, where 0.25 was allowed and predicting no change gives 0.44. That supports a large change's direction, and not its size. The other quantities are unchecked. No measured shift was compared for Ba. Measured with Sr alone, in other stacks: the most negative of five caps of unknown dose (Kirsch et al., Applied Physics Letters, 2008), whose shifts were 0.25 to 0.6 V in size (Sivasubramani et al., VLSI Symposium 2007).", "limits": "There is no silicon channel, gate metal or fixed charge, and the layer was put at the interface by hand. The potentials have no explicit long-range electrostatics. PET-MAD's energies favour large dipoles more than r²SCAN's do, so it probably exaggerates differences between layers. The slab's free faces can set its gap. The melt's height is fixed by an assumed volume for each oxide, which the added thickness mostly repeats.", "note": "This is one small glass. Its step scatters from glass to glass by 0.6 to 1.2 V, depending on the layer, so only the mean of many is a prediction. A state's shares are as the DFT code divides it among the atoms, and another division would give other shares.", "zero_of_the_shifts": "The blank only adds HfO₂ to HfO₂, which should shift nothing, yet its vacuum step lies 0.26 ± 0.05 V from that of the stack with no layer, for an unknown cause. So the zero of these shifts is unsure by about that much, and those from the blank were mostly more negative than the measured ones.", "threshold_shift_of_all_cells_V": {"mean": -1.08, "standard_error": 0.088, "cells": 127, "mean_from_the_stack_with_no_layer": -0.823}, "r2SCAN": {"vacuum_step_hafnia_less_silica_eV": -1.304, "slab_gap_eV": 4.358, "highest_filled_state_shares": {"O": 0.94, "Si": 0.0, "Hf": 0.04, "Sr": 0.01, "Ba": 0.0}, "lowest_empty_state_shares": {"O": 0.62, "Si": 0.06, "Hf": 0.06, "Sr": 0.18, "Ba": 0.08}, "threshold_shift_V": 0.328, "largest_force_left_eV_per_angstrom": 0.089, "dopants": {"Ba": {"effective_coordination_number": 6.33, "oxygen_bond_angstrom": 2.777, "share_of_its_oxygens_on_Si": 0.2, "share_of_its_oxygens_on_Hf": 0.87}, "Sr": {"effective_coordination_number": 4.73, "oxygen_bond_angstrom": 2.497, "share_of_its_oxygens_on_Si": 0.62, "share_of_its_oxygens_on_Hf": 0.46}}, "Si_O_Si_bridges": 43, "oxygens_on_one_Si": 11, "O_O_bonds": 0}, "structure_from_the_learned_potentials": {"cell_angstrom": [10.5, 10.5, 29.0], "elements": "O O O O O O Si O Si Si Si O O O O O Si Si Si O O O O O O Si Si Si O O O Si O O O O Si O O O O Si O O O O Si Si O O Si Si O O Si O O O O O Si Si Si Si O O O Si O O O Si O O Hf O O Hf O Hf O O O Hf O Hf O O O O Hf O Hf Hf Hf Hf O O O O O O Hf O O O Hf O Hf O O O O Hf O O Hf Hf O O O Hf O O Hf O Hf O O O Hf Hf O O O Hf Hf O O O O Hf O O Sr Sr O Sr O O Ba O Ba Sr O Sr O O O Sr", "tags": "1011100110110100010100100110001000010111100100001000111100111110010101012111221222212211122121112112112221111211222212122112211221112212211122211111111111111111", "positions_angstrom": [[7.921, 2.689, 9.622], [5.072, 6.774, 6.331], [4.024, 7.485, 9.744], [7.827, 4.284, 11.559], [0.468, 8.265, 11.853], [7.881, 7.636, 5.994], [1.552, 8.604, 6.337], [6.141, 8.089, 10.768], [4.27, 5.896, 9.526], [4.148, 9.952, 6.169], [8.826, 1.752, 13.708], [3.666, 5.093, 10.818], [2.979, 3.093, 6.238], [3.939, 1.614, 12.777], [3.766, 5.393, 8.061], [9.77, 1.144, 8.426], [4.413, 2.364, 6.47], [4.452, 8.426, 11.145], [8.202, 1.289, 8.83], [5.892, 5.689, 9.541], [1.189, 4.68, 7.82], [5.832, 3.13, 6.162], [1.138, 0.214, 12.433], [2.469, 7.542, 7.201], [9.342, 5.638, 5.273], [0.734, 6.707, 11.486], [5.493, 2.636, 17.656], [9.357, 4.074, 5.72], [6.7, 7.83, 8.186], [0.802, 9.751, 7.2], [1.004, 6.529, 9.884], [0.252, 5.694, 8.681], [4.373, 0.968, 5.622], [9.897, 6.681, 7.681], [2.63, 5.498, 5.738], [8.155, 6.699, 10.215], [3.447, 0.871, 8.623], [8.642, 1.851, 12.054], [0.724, 9.943, 9.858], [6.084, 2.01, 11.475], [9.88, 5.842, 11.937], [7.42, 2.819, 6.442], [1.883, 1.278, 8.44], [3.948, 4.92, 13.513], [0.444, 3.66, 5.632], [4.423, 2.023, 8.058], [1.805, 4.212, 6.364], [0.62, 0.262, 8.439], [2.896, 9.087, 11.202], [3.784, 10.035, 7.762], [9.432, 7.019, 6.141], [6.34, 7.835, 6.608], [2.362, 3.172, 15.02], [9.747, 4.744, 9.582], [6.686, 7.103, 9.62], [1.893, 6.074, 12.433], [8.34, 2.939, 5.034], [7.462, 1.465, 7.375], [2.896, 8.182, 15.731], [3.803, 0.957, 10.207], [4.733, 0.988, 11.552], [8.817, 5.327, 10.761], [3.555, 5.842, 12.294], [3.541, 6.37, 6.786], [8.438, 3.956, 7.118], [7.733, 0.082, 9.729], [2.795, 9.296, 5.464], [7.537, 2.67, 11.168], [5.598, 9.187, 6.044], [8.81, 0.178, 14.047], [0.24, 7.899, 5.597], [1.379, 9.599, 11.317], [7.709, 3.12, 21.948], [0.758, 9.699, 18.821], [4.252, 8.256, 17.08], [9.081, 8.446, 16.495], [7.708, 10.121, 21.949], [3.87, 1.366, 22.445], [0.128, 1.144, 16.668], [1.205, 6.615, 23.54], [7.753, 1.368, 23.906], [10.237, 6.617, 22.147], [10.236, 3.117, 22.149], [7.842, 3.143, 19.809], [2.5, 4.866, 23.917], [1.205, 3.115, 23.541], [10.221, 2.558, 14.115], [8.69, 10.259, 18.34], [8.916, 1.502, 20.346], [7.752, 4.867, 23.904], [6.46, 3.114, 23.535], [1.203, 4.747, 19.974], [9.122, 4.866, 22.433], [2.551, 3.142, 19.697], [2.293, 6.53, 19.854], [7.296, 7.258, 16.446], [0.059, 1.366, 23.961], [0.614, 6.859, 18.664], [6.139, 8.928, 16.556], [5.313, 1.365, 23.966], [6.472, 4.735, 19.795], [1.418, 3.492, 17.893], [1.206, 10.114, 23.541], [0.058, 4.867, 23.963], [2.459, 6.619, 21.959], [3.721, 5.009, 20.23], [10.35, 4.884, 18.406], [9.022, 4.887, 20.224], [5.063, 5.358, 18.421], [10.235, 10.115, 22.15], [9.238, 3.074, 18.305], [4.11, 3.309, 18.314], [4.983, 10.115, 22.153], [6.459, 6.614, 23.534], [2.5, 1.369, 23.918], [5.312, 8.364, 23.966], [2.559, 10.237, 19.763], [9.123, 1.366, 22.433], [10.429, 4.799, 16.243], [2.458, 3.12, 21.958], [7.71, 6.619, 21.948], [7.611, 6.458, 19.875], [3.207, 8.341, 20.366], [2.5, 8.368, 23.915], [3.872, 8.365, 22.444], [8.764, 8.165, 20.174], [9.733, 8.426, 18.387], [5.312, 4.865, 23.966], [7.752, 8.367, 23.903], [8.534, 6.377, 18.036], [10.13, 1.113, 18.664], [0.746, 2.956, 16.018], [0.058, 8.364, 23.963], [4.983, 3.115, 22.153], [5.305, 6.437, 16.615], [6.46, 10.114, 23.535], [9.123, 8.365, 22.433], [5.393, 1.592, 16.471], [3.734, 1.355, 20.332], [5.993, 7.221, 19.015], [4.984, 6.614, 22.152], [3.87, 4.865, 22.445], [2.458, 10.122, 21.959], [6.451, 2.023, 18.851], [1.804, 2.542, 12.606], [8.832, 4.831, 14.239], [5.179, 9.928, 11.773], [7.822, 9.612, 11.775], [3.33, 6.541, 18.112], [6.115, 4.066, 17.161], [0.724, 9.647, 14.907], [4.296, 7.277, 12.341], [6.372, 10.028, 19.649], [2.802, 5.72, 15.546], [7.622, 6.667, 14.714], [5.071, 2.932, 14.443], [1.312, 1.504, 19.719], [3.79, 9.813, 18.268], [7.617, 2.569, 14.405], [7.563, 0.345, 16.187]]}, "structure_after_r2SCAN": {"cell_angstrom": [10.5, 10.5, 29.0], "elements": "O O O O O O Si O Si Si Si O O O O O Si Si Si O O O O O O Si Si Si O O O Si O O O O Si O O O O Si O O O O Si Si O O Si Si O O Si O O O O O Si Si Si Si O O O Si O O O Si O O Hf O O Hf O Hf O O O Hf O Hf O O O O Hf O Hf Hf Hf Hf O O O O O O Hf O O O Hf O Hf O O O O Hf O O Hf Hf O O O Hf O O Hf O Hf O O O Hf Hf O O O Hf Hf O O O O Hf O O Sr Sr O Sr O O Ba O Ba Sr O Sr O O O Sr", "tags": "1011100110110100010100100110001000010111100100001000111100111110010101012111221222212211122121112112112221111211222212122112211221112212211122211111111111111111", "positions_angstrom": [[7.882, 2.692, 9.583], [5.072, 6.774, 6.331], [4.016, 7.51, 9.722], [7.779, 4.264, 11.506], [0.345, 8.258, 11.809], [7.881, 7.636, 5.994], [1.552, 8.604, 6.337], [6.121, 8.06, 10.781], [4.243, 5.916, 9.523], [4.148, 9.952, 6.169], [8.64, 1.651, 13.624], [3.594, 5.129, 10.793], [2.979, 3.093, 6.238], [3.886, 1.571, 12.783], [3.766, 5.393, 8.061], [9.77, 1.144, 8.426], [4.413, 2.364, 6.47], [4.42, 8.416, 11.152], [8.202, 1.289, 8.83], [5.862, 5.684, 9.544], [1.189, 4.68, 7.82], [5.832, 3.13, 6.162], [1.04, 0.166, 12.431], [2.469, 7.542, 7.201], [9.342, 5.638, 5.273], [0.665, 6.708, 11.473], [4.977, 2.389, 17.476], [9.357, 4.074, 5.72], [6.7, 7.83, 8.186], [0.802, 9.751, 7.2], [0.987, 6.522, 9.884], [0.252, 5.694, 8.681], [4.373, 0.968, 5.622], [9.897, 6.681, 7.681], [2.63, 5.498, 5.738], [8.138, 6.689, 10.188], [3.447, 0.871, 8.623], [8.5, 1.783, 11.978], [0.711, 9.928, 9.843], [5.966, 2.051, 11.388], [9.834, 5.806, 11.906], [7.42, 2.819, 6.442], [1.883, 1.278, 8.44], [3.784, 4.858, 13.462], [0.444, 3.66, 5.632], [4.423, 2.023, 8.058], [1.805, 4.212, 6.364], [0.62, 0.262, 8.439], [2.832, 9.035, 11.223], [3.784, 10.035, 7.762], [9.432, 7.019, 6.141], [6.34, 7.835, 6.608], [2.09, 3.099, 14.977], [9.727, 4.733, 9.546], [6.658, 7.096, 9.617], [1.829, 6.139, 12.438], [8.34, 2.939, 5.034], [7.462, 1.465, 7.375], [2.518, 8.031, 15.588], [3.745, 0.934, 10.206], [4.675, 0.977, 11.545], [8.779, 5.303, 10.715], [3.481, 5.85, 12.278], [3.541, 6.37, 6.786], [8.438, 3.956, 7.118], [7.705, 0.075, 9.689], [2.795, 9.296, 5.464], [7.437, 2.655, 11.11], [5.598, 9.187, 6.044], [8.591, 0.072, 13.927], [0.24, 7.899, 5.597], [1.326, 9.567, 11.314], [7.165, 2.927, 21.751], [0.274, 9.52, 18.573], [3.848, 8.07, 16.963], [8.634, 8.227, 16.274], [7.164, 9.928, 21.751], [3.326, 1.173, 22.248], [-0.251, 1.024, 16.504], [0.66, 6.422, 23.343], [7.208, 1.175, 23.708], [9.692, 6.424, 21.949], [9.692, 2.924, 21.951], [7.349, 2.952, 19.613], [1.955, 4.673, 23.719], [0.661, 2.922, 23.344], [10.027, 2.459, 13.989], [8.215, 10.084, 18.098], [8.401, 1.301, 20.141], [7.208, 4.675, 23.706], [5.915, 2.922, 23.338], [0.688, 4.579, 19.832], [8.578, 4.673, 22.235], [2.05, 2.938, 19.544], [1.799, 6.338, 19.653], [6.845, 7.033, 16.236], [-0.486, 1.173, 23.764], [0.116, 6.689, 18.496], [5.711, 8.719, 16.391], [4.768, 1.172, 23.769], [5.978, 4.541, 19.569], [0.947, 3.304, 17.804], [0.661, 9.922, 23.344], [-0.486, 4.674, 23.765], [1.914, 6.426, 21.762], [3.21, 4.805, 20.031], [9.871, 4.711, 18.264], [8.502, 4.706, 20.038], [4.558, 5.126, 18.232], [9.691, 9.922, 21.952], [8.746, 2.903, 18.118], [3.612, 3.056, 18.149], [4.439, 9.923, 21.956], [5.915, 6.422, 23.337], [1.955, 1.176, 23.72], [4.768, 8.172, 23.769], [2.053, 10.042, 19.568], [8.578, 1.173, 22.236], [10.089, 4.664, 16.101], [1.913, 2.927, 21.76], [7.166, 6.426, 21.75], [7.095, 6.28, 19.673], [2.686, 8.147, 20.168], [1.956, 8.175, 23.717], [3.327, 8.172, 22.246], [8.24, 7.986, 19.96], [9.238, 8.25, 18.176], [4.768, 4.672, 23.768], [7.207, 8.174, 23.705], [8.034, 6.175, 17.838], [9.647, 0.941, 18.465], [0.437, 2.831, 15.902], [-0.486, 8.171, 23.766], [4.439, 2.922, 21.956], [4.863, 6.228, 16.454], [5.915, 9.921, 23.338], [8.579, 8.172, 22.235], [4.954, 1.352, 16.279], [3.222, 1.156, 20.142], [5.461, 7.035, 18.849], [4.439, 6.422, 21.954], [3.326, 4.672, 22.247], [1.913, 9.929, 21.761], [5.957, 1.832, 18.673], [1.738, 2.45, 12.613], [8.629, 4.736, 14.084], [5.135, 9.918, 11.735], [7.87, 9.537, 11.681], [2.843, 6.34, 17.911], [5.568, 3.825, 16.942], [0.465, 9.53, 14.868], [4.272, 7.254, 12.338], [5.894, 9.854, 19.466], [2.422, 5.601, 15.364], [7.151, 6.384, 14.523], [4.969, 2.981, 14.425], [0.798, 1.298, 19.568], [3.338, 9.64, 18.111], [7.434, 2.474, 14.317], [7.114, 0.121, 15.946]]}, "run_times": ["melt and quench of 2 cells with the learned potential PET-MAD, 64 runs (160 atoms): 2,636 to 7,212 s each on 4 vCPUs (AMD EPYC, Intel Xeon).", "r²SCAN relaxation, 127 runs (160 atoms): 93 to 1,221 s each on 16 vCPUs (AMD EPYC, Intel Xeon).", "HSE06 single point, 4 runs (160 atoms): 686 to 1,504 s each on 16 vCPUs (AMD EPYC, Intel Xeon)."]}